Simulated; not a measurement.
{"material": "amorphous SiO₂/largely crystalline HfO₂ with an oxide layer of 75% Sr and 25% Y", "family": "dipole layers between amorphous silica and largely crystalline hafnia", "design": {"dopant": "Y", "codopant": "Sr", "share": 75}, "added_cations_1e14_per_cm2": {"Sr": 5.44, "Y": 1.81}, "method": "Learned potentials made this structure. NEP89 quenched the two films, and PET-MAD relaxed them, and then, with every mass set to 25 u, melted the middle of the stack at 5000 K, held it at 3200 K for 4.5 ps, cooled it to 1400 K in 9 ps and then to 100 K, and relaxed it. r²SCAN at 500 eV (PAW, Γ point, dipole correction) then relaxed it for up to 12 steps, towards 0.12 eV/Å. Atoms tagged 0 stayed where the potentials put them, and those tagged 2 moved as one body. The undoped stacks' and crystalline oxides' values were calculated beforehand in the DFT code, with the same PAW files. A threshold shift is the vacuum step of a blank, which is the same stack with a layer of HfO₂, less this stack's.", "check_against_measurements": "This method missed its check: for six elements, differences between mean shifts were 0.32 V off, where 0.25 was allowed and predicting no change gives 0.44. That supports a large change's direction, and not its size. The other quantities are unchecked. Measured with Sr alone, in other stacks: the most negative of five caps of unknown dose (Kirsch et al., Applied Physics Letters, 2008), whose shifts were 0.25 to 0.6 V in size (Sivasubramani et al., VLSI Symposium 2007). Measured with Y alone, in other stacks: −0.14 V for 0.1 nm of its oxide, and −0.22 V for 0.7 nm (Zheng et al., IEEE Transactions on Electron Devices, 2022).", "limits": "There is no silicon channel, gate metal or fixed charge, and the layer was put at the interface by hand. The potentials have no explicit long-range electrostatics. PET-MAD's energies favour large dipoles more than r²SCAN's do, so it probably exaggerates differences between layers. The slab's free faces can set its gap. The melt's height is fixed by an assumed volume for each oxide, which the added thickness mostly repeats.", "note": "This is one small glass. Its step scatters from glass to glass by 0.6 to 1.2 V, depending on the layer, so only the mean of many is a prediction. A state's shares are as the DFT code divides it among the atoms, and another division would give other shares.", "zero_of_the_shifts": "The blank only adds HfO₂ to HfO₂, which should shift nothing, yet its vacuum step lies 0.26 ± 0.05 V from that of the stack with no layer, for an unknown cause. So the zero of these shifts is unsure by about that much, and those from the blank were mostly more negative than the measured ones.", "threshold_shift_of_all_cells_V": {"mean": -1.021, "standard_error": 0.069, "cells": 126, "mean_from_the_stack_with_no_layer": -0.76}, "r2SCAN": {"vacuum_step_hafnia_less_silica_eV": -1.319, "slab_gap_eV": 3.537, "highest_filled_state_shares": {"Si": 0.04, "O": 0.94, "Hf": 0.0, "Sr": 0.01, "Y": 0.0}, "lowest_empty_state_shares": {"Si": 0.0, "O": 0.4, "Hf": 0.59, "Sr": 0.0, "Y": 0.0}, "threshold_shift_V": -0.19, "largest_force_left_eV_per_angstrom": 0.084, "dopants": {"Sr": {"effective_coordination_number": 5.4, "oxygen_bond_angstrom": 2.525, "share_of_its_oxygens_on_Si": 0.41, "share_of_its_oxygens_on_Hf": 0.69}, "Y": {"effective_coordination_number": 5.0, "oxygen_bond_angstrom": 2.229, "share_of_its_oxygens_on_Si": 0.58, "share_of_its_oxygens_on_Hf": 0.42}}, "Si_O_Si_bridges": 43, "oxygens_on_one_Si": 10, "O_O_bonds": 0}, "structure_from_the_learned_potentials": {"cell_angstrom": [10.5, 10.5, 29.0], "elements": "Si O O O O O O Si O Si O O Si O Si Si O O O O O O O Si O Si Si Si O Si O O Si O Si O O O Si Si O O O O O O Si Si O O O O O O Si Si O O O O O Si Si O O O O Si O Si O Si O Hf Hf O Hf Hf Hf O O Hf Hf O O Hf Hf O Hf O O O O O O O Hf O Hf Hf O O O Hf O O O O O O Hf O O Hf O O O Hf O O O Hf O O O Hf O Hf O O O O O O O Hf Hf O Hf Hf O O O O O Sr O Y Sr Y O O O Sr O O Sr O Sr Sr O", "tags": "00010101010100010110011010101001110000010110100111100011001011001011111012222121222122121121212221111221221122111111122222211221112121211221211111111111111111111", "positions_angstrom": [[4.192, 7.309, 6.197], [10.113, 2.678, 6.873], [5.676, 0.878, 5.075], [7.022, 5.286, 13.506], [7.445, 2.252, 6.581], [3.762, 10.27, 10.966], [2.158, 2.069, 6.352], [4.382, 8.855, 11.294], [2.629, 6.923, 5.97], [1.062, 0.867, 12.693], [1.363, 6.406, 8.298], [2.374, 5.231, 10.502], [7.486, 5.762, 8.532], [6.693, 7.176, 8.419], [5.198, 10.013, 5.894], [8.352, 0.345, 9.747], [8.448, 8.192, 6.331], [7.828, 5.377, 10.076], [9.756, 5.426, 12.22], [10.499, 6.681, 5.93], [5.989, 3.708, 5.208], [3.488, 2.37, 10.909], [1.149, 6.705, 13.851], [3.377, 1.341, 7.148], [10.003, 8.018, 12.078], [1.363, 6.176, 6.67], [9.364, 9.51, 12.163], [5.959, 2.256, 5.958], [5.198, 8.739, 12.714], [1.162, 3.162, 7.034], [6.44, 9.789, 6.916], [8.707, 3.308, 11.332], [1.381, 4.925, 9.254], [9.46, 10.242, 10.74], [8.837, 1.728, 7.178], [5.156, 6.067, 5.838], [8.263, 9.516, 8.734], [6.666, 4.734, 7.578], [5.213, 7.354, 9.036], [7.496, 2.286, 11.906], [4.788, 8.552, 5.291], [6.687, 8.914, 14.957], [4.744, 5.988, 9.749], [4.737, 2.256, 7.058], [7.281, 1.07, 10.814], [1.644, 3.34, 8.589], [6.424, 5.077, 5.984], [6.463, 9.531, 13.481], [7.823, 9.353, 12.62], [4.515, 5.381, 12.284], [0.764, 2.424, 12.927], [8.926, 6.031, 7.848], [8.643, 1.626, 8.786], [3.774, 10.405, 6.564], [5.732, 4.477, 13.072], [9.141, 4.77, 10.812], [4.245, 7.67, 7.795], [7.83, 5.786, 5.483], [5.388, 8.543, 10.084], [1.404, 4.589, 6.347], [9.275, 6.808, 14.406], [10.228, 6.776, 13.081], [8.938, 6.659, 6.338], [8.978, 0.225, 6.566], [10.268, 10.424, 13.15], [2.813, 1.052, 8.645], [10.381, 4.769, 9.817], [2.874, 1.067, 10.314], [1.47, 0.644, 11.123], [3.725, 5.958, 11.002], [3.37, 7.537, 11.427], [8.029, 9.513, 7.124], [5.826, 9.559, 17.971], [9.47, 1.432, 23.498], [4.222, 9.265, 22.397], [0.724, 7.826, 23.921], [5.971, 1.43, 23.498], [0.37, 3.781, 17.331], [9.47, 6.681, 23.497], [4.679, 6.649, 19.087], [2.472, 8.148, 22.104], [7.72, 9.268, 22.4], [2.472, 6.678, 23.494], [1.192, 1.507, 20.011], [0.718, 5.385, 23.863], [0.721, 4.014, 22.395], [9.375, 5.289, 19.815], [7.716, 5.388, 23.87], [2.433, 10.221, 19.47], [0.674, 9.546, 20.291], [7.722, 2.58, 23.924], [0.922, 9.062, 15.731], [5.972, 2.9, 22.109], [9.06, 4.548, 17.948], [7.722, 7.829, 23.925], [4.22, 7.826, 23.923], [7.72, 4.018, 22.398], [3.946, 9.198, 15.885], [8.742, 8.18, 18.88], [5.95, 0.015, 19.789], [4.168, 4.145, 20.286], [2.471, 2.898, 22.103], [4.219, 2.577, 23.923], [4.459, 8.029, 17.626], [7.716, 0.139, 23.873], [9.459, 0.179, 21.913], [6.147, 4.121, 18.114], [7.734, 4.082, 20.285], [0.724, 2.576, 23.922], [2.467, 0.174, 21.912], [2.686, 2.815, 19.728], [3.938, 1.454, 15.838], [4.256, 9.416, 20.297], [2.495, 0.006, 15.848], [2.184, 0.408, 13.807], [2.301, 3.52, 17.937], [9.761, 2.174, 18.329], [0.722, 9.264, 22.396], [9.47, 8.153, 22.109], [5.966, 0.178, 21.913], [0.718, 0.136, 23.865], [4.221, 4.016, 22.396], [2.468, 5.424, 21.911], [8.175, 1.961, 13.328], [3.985, 1.324, 19.457], [5.971, 6.678, 23.497], [5.965, 5.427, 21.911], [5.945, 5.299, 19.732], [0.699, 4.325, 20.136], [10.244, 7.04, 19.441], [4.222, 0.135, 23.868], [2.681, 8.469, 18.347], [5.972, 8.151, 22.109], [7.329, 1.688, 16.745], [9.459, 5.428, 21.912], [7.747, 2.842, 18.286], [9.815, 0.717, 19.817], [9.471, 2.902, 22.109], [2.471, 1.429, 23.495], [0.11, 7.286, 15.896], [4.221, 5.384, 23.867], [8.934, 7.678, 16.944], [7.516, 1.386, 19.649], [4.687, 6.598, 16.252], [10.387, 2.929, 15.666], [7.127, 6.6, 15.533], [4.859, 3.916, 14.295], [9.641, 3.457, 13.662], [3.538, 7.288, 14.191], [5.773, 0.316, 15.981], [6.138, 3.189, 12.076], [7.6, 6.541, 19.419], [5.911, 0.506, 13.749], [4.29, 3.933, 16.548], [7.57, 9.3, 20.255], [1.855, 0.46, 17.654], [2.2, 6.506, 19.741], [9.4, 10.007, 18.342], [4.062, 1.922, 13.145], [9.578, 0.547, 16.202], [0.885, 5.682, 16.774]]}, "structure_after_r2SCAN": {"cell_angstrom": [10.5, 10.5, 29.0], "elements": "Si O O O O O O Si O Si O O Si O Si Si O O O O O O O Si O Si Si Si O Si O O Si O Si O O O Si Si O O O O O O Si Si O O O O O O Si Si O O O O O Si Si O O O O Si O Si O Si O Hf Hf O Hf Hf Hf O O Hf Hf O O Hf Hf O Hf O O O O O O O Hf O Hf Hf O O O Hf O O O O O O Hf O O Hf O O O Hf O O O Hf O O O Hf O Hf O O O O O O O Hf Hf O Hf Hf O O O O O Sr O Y Sr Y O O O Sr O O Sr O Sr Sr O", "tags": "00010101010100010110011010101001110000010110100111100011001011001011111012222121222122121121212221111221221122111111122222211221112121211221211111111111111111111", "positions_angstrom": [[4.192, 7.309, 6.197], [10.113, 2.678, 6.873], [5.676, 0.878, 5.075], [7.01, 4.958, 13.588], [7.445, 2.252, 6.581], [3.523, 10.223, 10.984], [2.158, 2.069, 6.352], [4.238, 8.835, 11.227], [2.629, 6.923, 5.97], [0.798, 1.03, 12.638], [1.363, 6.406, 8.298], [2.38, 5.17, 10.487], [7.486, 5.762, 8.532], [6.693, 7.176, 8.419], [5.198, 10.013, 5.894], [8.309, 0.337, 9.731], [8.448, 8.192, 6.331], [7.811, 5.399, 10.072], [9.646, 5.43, 12.198], [10.499, 6.681, 5.93], [5.989, 3.708, 5.208], [3.424, 2.361, 10.908], [0.982, 6.663, 13.928], [3.377, 1.341, 7.148], [9.904, 8.03, 12.181], [1.363, 6.176, 6.67], [9.224, 9.505, 12.197], [5.959, 2.256, 5.958], [5.056, 8.667, 12.63], [1.162, 3.162, 7.034], [6.44, 9.789, 6.916], [8.573, 3.295, 11.28], [1.362, 4.911, 9.252], [9.358, 10.202, 10.76], [8.837, 1.728, 7.178], [5.156, 6.067, 5.838], [8.263, 9.516, 8.734], [6.666, 4.734, 7.578], [5.213, 7.354, 9.036], [7.36, 2.262, 11.81], [4.788, 8.552, 5.291], [6.399, 8.688, 14.916], [4.762, 5.978, 9.733], [4.737, 2.256, 7.058], [7.178, 1.038, 10.728], [1.644, 3.34, 8.589], [6.424, 5.077, 5.984], [6.297, 9.393, 13.472], [7.689, 9.293, 12.653], [4.552, 5.427, 12.262], [0.406, 2.551, 12.909], [8.926, 6.031, 7.848], [8.643, 1.626, 8.786], [3.774, 10.405, 6.564], [5.637, 4.358, 13.033], [9.103, 4.736, 10.794], [4.245, 7.67, 7.795], [7.83, 5.786, 5.483], [5.286, 8.598, 10.034], [1.404, 4.589, 6.347], [9.078, 6.668, 14.42], [10.079, 6.738, 13.128], [8.938, 6.659, 6.338], [8.978, 0.225, 6.566], [10.052, 10.519, 13.134], [2.813, 1.052, 8.645], [10.364, 4.736, 9.822], [2.743, 1.095, 10.307], [1.281, 0.815, 11.074], [3.722, 5.92, 10.961], [3.274, 7.484, 11.329], [8.029, 9.513, 7.124], [5.323, 9.358, 17.846], [8.877, 1.225, 23.303], [3.629, 9.058, 22.202], [0.13, 7.619, 23.727], [5.378, 1.223, 23.304], [-0.113, 3.685, 17.336], [8.877, 6.474, 23.302], [4.092, 6.461, 18.932], [1.879, 7.942, 21.91], [7.127, 9.061, 22.206], [1.879, 6.471, 23.299], [0.648, 1.31, 19.841], [0.125, 5.179, 23.669], [0.128, 3.808, 22.201], [8.775, 5.15, 19.624], [7.123, 5.181, 23.676], [1.855, 9.972, 19.313], [0.041, 9.353, 20.072], [7.129, 2.373, 23.729], [0.458, 9.1, 15.621], [5.378, 2.694, 21.914], [8.484, 4.443, 17.728], [7.129, 7.623, 23.73], [3.628, 7.62, 23.728], [7.127, 3.811, 22.204], [3.496, 9.06, 15.742], [8.307, 8.079, 18.814], [5.369, -0.131, 19.626], [3.62, 3.94, 20.099], [1.878, 2.691, 21.909], [3.626, 2.37, 23.728], [3.933, 7.876, 17.512], [7.123, -0.068, 23.678], [8.866, -0.028, 21.718], [5.61, 3.995, 17.916], [7.147, 3.927, 20.095], [0.131, 2.37, 23.727], [1.874, -0.033, 21.717], [2.208, 2.541, 19.539], [3.615, 1.328, 15.768], [3.672, 9.174, 20.085], [2.109, -0.059, 15.713], [1.922, 0.528, 13.726], [1.842, 3.334, 17.802], [9.21, 2.084, 18.232], [0.129, 9.058, 22.201], [8.877, 7.946, 21.914], [5.373, -0.029, 21.718], [0.125, -0.071, 23.671], [3.628, 3.809, 22.201], [1.875, 5.217, 21.716], [7.945, 1.928, 13.262], [3.536, 1.094, 19.34], [5.378, 6.471, 23.303], [5.372, 5.22, 21.716], [5.39, 5.144, 19.546], [0.068, 4.132, 19.853], [9.726, 6.866, 19.404], [3.629, -0.072, 23.674], [2.067, 8.242, 18.122], [5.379, 7.944, 21.914], [6.885, 1.57, 16.554], [8.866, 5.221, 21.717], [7.207, 2.708, 18.104], [9.24, 0.588, 19.65], [8.878, 2.696, 21.914], [1.878, 1.222, 23.301], [-0.155, 7.251, 15.935], [3.628, 5.178, 23.672], [8.633, 7.547, 16.899], [6.898, 1.243, 19.448], [4.327, 6.476, 16.157], [9.97, 2.874, 15.638], [6.876, 6.359, 15.645], [4.67, 3.835, 14.194], [9.226, 3.561, 13.71], [3.385, 7.194, 14.059], [5.388, 0.12, 15.928], [5.983, 3.14, 11.952], [7.049, 6.429, 19.182], [5.751, 0.367, 13.757], [3.783, 3.816, 16.362], [7.041, 9.154, 20.098], [1.5, 0.358, 17.548], [1.642, 6.181, 19.45], [8.824, 9.927, 18.144], [3.949, 1.797, 13.108], [9.115, 0.488, 15.964], [0.495, 5.609, 16.903]]}, "run_times": ["melt and quench of 2 cells with the learned potential PET-MAD, 64 runs (161 atoms): 2,506 to 7,075 s each on 4 vCPUs (AMD EPYC, Intel Xeon).", "r²SCAN relaxation, 128 runs (161 atoms): 135 to 1,122 s each on 16 vCPUs (AMD EPYC, Intel Xeon).", "HSE06 single point, 4 runs (161 atoms): 545 to 1,214 s each on 16 vCPUs (AMD EPYC, Intel Xeon)."]}